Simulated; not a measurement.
{"formula": "Cr2PaSe6", "space_group": "C2/m", "property": "orbital make-up of the electronic states", "method": {"name": "r²SCAN+rVV10, with Löwdin's projections of the states", "program": "our DFT code", "known_error": "In our tests on 61 crystals, our DFT code and VASP agreed within 0.05 eV on a centre and 1 point on a share nine times in ten, but another choice of orbitals often changes a share by 10 to 60% of itself, and typically moves a centre by 0.1 eV, or by 0.3 for an early metal's d and 0.7 for a metal's p."}, "notes": ["Our DFT code projects the states on free atoms' orbitals, made orthogonal by Löwdin's method, and our own script averages over energy, so counts and shares are approximate.", "A shell's centre is the mean energy of the middle 80% of its filled states, over all its element's atoms, and its marks are the means around their 10% and 90% points. Its count includes its share of the bonds, so a formally empty shell has one too.", "Energies are from the Fermi level, and states are counted down to −12 eV, or −17 for Cr 3d, Pa 6d and Se 4p. A shell may have gaps between its marks, so its centre is a mean and needn't be a level. Weight in a distant band can pull a mark far out, and the centre too.", "In reality the 5f states of Pa are much changed by spin–orbit coupling and by correlation, which are left out, so their figures are only a rough guide.", "Densities of states are of both spins, and are converged to about 5%, except beside narrow peaks and in dips. Those at the Fermi level are averaged over about 0.1 eV, so beside a steep edge they take in its tail.", "The rest of the states lies in shells that aren't named, such as most elements' outer s, or in no orbital, as between the atoms. Most metals' empty p shells aren't projected on, so their neighbours' counts and shares take in part of that weight.", "The d shell of Pa is wide enough to take in part of the neighbours' states, so its weight in the filled states and at the Fermi level can be too high.", "These states are calculated without spin–orbit coupling, which would split Se 4p.", "The remaining notes are on the crystal's structure and ground state.", "Few compounds of Pa have been made, so a missing competing phase is likelier than usual.", "Without a U, r²SCAN+rVV10 can turn an insulating sulfide or selenide with moments into a metal, as r²SCAN did GaV₄S₈ in our tests, though most such metals had no gap in HSE06 either.", "r²SCAN+rVV10 can give a metal moments that are too large, or that the real one lacks, and can choose the wrong order."], "caution": "The crystal's structure or ground state is in some doubt; see the notes after the results.", "structure": {"cell": {"a": 13.768, "b": 3.9, "c": 8.34, "beta": 103.51}, "sites": [["Cr", "4i", 0.3303, 0, 0.6635], ["Pa", "2a", 0, 0, 0], ["Se", "4i", 0.1531, 0, 0.52], ["Se", "4i", 0.2002, 0, 0.1501], ["Se", "4i", 0.4771, 0, 0.2249]], "relaxed_in": "r²SCAN+rVV10", "starting_structure": "a calculated one from the Alexandria database"}, "values": {"filled_shells": {"Cr 3d": {"electrons_per_atom": 4.8, "centre_eV": -1.76, "lower_mark_eV": -4.2, "upper_mark_eV": -0.5}, "Pa 6d": {"electrons_per_atom": 2.8, "centre_eV": null, "lower_mark_eV": null, "upper_mark_eV": -1.3}, "Pa 5f": {"electrons_per_atom": 1.7, "centre_eV": -1.24, "lower_mark_eV": -3.1, "upper_mark_eV": -0.3}, "Se 4p": {"electrons_per_atom": 4.3, "centre_eV": -2.3, "lower_mark_eV": -4.1, "upper_mark_eV": -0.6}}, "states_at_the_fermi_level_per_eV_per_atom": 0.33, "mean_states_per_eV_per_atom_in_ranges_from_the_fermi_level": {"−1.5 to 0 eV": 1.04, "−0.3 to 0 eV": 0.56, "0 to 0.3 eV": 0.24, "0 to 1.5 eV": 0.34}, "shares_at_the_fermi_level_percent": {"Se 4p": 64, "Cr 3d": 22, "Pa 5f": 8, "Pa 6d": 2, "the rest": 3}, "states_at_the_fermi_level_per_eV_per_atom_of_its_element": {"Cr 3d": 0.33, "Pa 6d": 0.071, "Pa 5f": 0.25, "Se 4p": 0.32}}, "ground_state": {"method": "r²SCAN+rVV10", "program": "our DFT code", "energy_above_hull_meV_per_atom": 87, "magnetic_order": "ferromagnetic", "kind_of_order_is_decided_in_this_method": false}, "notes_on_the_results": {"notes": ["Part of Pa 6d lies far down, among the s bands, which pull its lower mark down to −12.5 eV, and can pull its centre too, which comes out at −4.18 eV, so neither is given as a value.", "Within 1.5 eV of the Fermi level the density of states, per eV and atom and averaged over about 0.1 eV, is highest (2.07) at the upper end of that range. Unaveraged, it is under 0.002, as in a gap or a very light band, from about +0.68 to +1.13 eV.", "The remaining notes are on the crystal's structure and ground state.", "The magnetic order is undecided, since the lowest states are too close to rank with confidence."]}, "run_times": {"this_property": ["Our DFT code, r²SCAN+rVV10 single point with density of states (9 atoms, 500 k-points, 2,592-point k-mesh for the density of states, spin-polarised): 4.6 min on 16 vCPUs (Intel Xeon)."]}}